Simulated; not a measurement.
{"subject": "A step of wet etching: the Si–C bond of Si(OH)₃–CH₃, attacked in water by water, with 3 further water molecules", "context": "The cluster is a free molecule that stands for one site of a low-k organosilicate, with no lattice to hold it. The etchant is met in rinses and every aqueous bath. Clusters and etchants are crossed systematically, so this needn't be a workable etch, and one step's rate isn't a film's etch rate.", "cluster_smiles": "O[Si:1](O)(O)[CH3:2]", "etchant_smiles": "[OH2:3]", "numbered_atoms": "1 is the centre, 2 leaves it, and 3 or an atom like it attacks. Protons on N, O, S and halogens are free to move, so the names are of the starting forms.", "total_charge": 0, "method": {"search": "A learned potential (OrbMol-v2), with a correction for the solvent that we fitted to DFT, searched at random for the complexes, intermediates and saddles, with protons passing directly or by way of the other molecules. It kept only paths on which the named etchant breaks the named bond, though a water may bind the centre too, and which leave the cluster's other bonds whole. So an attack by another of the molecules, on another bond or on a capping group may be faster. Most of that search ran on a quicker network that we taught to copy the potential, which then refined the lowest. All structures are closed shells, so no path by way of radicals, or of the solid's own electrons and holes, was searched.", "structures_and_vibrations": "B3LYP-D4 in PySCF, in a C-PCM continuum of water with SMD's radii (but at least 2 Å for metals), then converged the lowest candidates, followed each saddle downhill to both its ends by relaxations in short steps, and gave the vibrations, by differences of its forces. Its basis is def2-SVP on H to F, and def2-TZVP on heavier atoms without the main groups' f functions, with diffuse functions on N, chalcogens and halogens. Every structure, vibration and energy here is from DFT or beyond. ", "energies": "Final energies are single points by PySCF, in the def2-TZVPD basis with density fitting, in SMD's continuum of water at 25 °C, with SMD18's radii for Br and I and at least 2 Å for each metal. Elements past Kr have def2's scalar-relativistic core potentials, and there is no other relativity, no spin–orbit coupling and no counterpoise correction. The second continuum is C-PCM, with 1.2 times the van der Waals radii (1.32 Å for H, and at least 2.4 Å for metals) and no surface tensions. The values in a vacuum are on the same structures. There most ions with two or more negative charges don't bind their last electrons, which only the basis holds in. CCSD(T) is a composite estimate of its basis limit in a vacuum, with ωB97M-V's solvation energy added: Hartree–Fock in quadruple zeta, MP2's correlation extrapolated from triple and quadruple zeta (both by PySCF), and Psi4's DLPNO-CCSD(T) less its local MP2 in triple zeta, with its normal cut-offs, but for a tight one on pairs and looser ones on triples. The bases are jun-cc-pV(n+d)Z for H, B to F and Al to Cl, cc-pwCVnZ for the d block, and aug-cc-pwCVnZ less its highest diffuse shell for the heavier p block, with core potentials from Cu on. The d block's outer cores and the heavier p block's d shells are correlated, and other cores are frozen. On 14 small reactions of ours, the local approximation was 0.014 eV (0.6% of their mean size) from canonical CCSD(T) on average, and at most 0.04 eV (3%), and bound every complex a little too weakly.", "charges_and_bond_orders": "Charges, Wiberg's bond orders (both in intrinsic atomic orbitals) and frontier levels are ωB97M-V's in SMD. Atoms are numbered by their lines in that point's own structure, and angles are in degrees.", "free_energies": "A free energy adds to each method's energy the zero-point and thermal terms of a rigid rotor and harmonic oscillator, with Grimme's free-rotor entropy for soft modes, at 1 mol/L. Each state is the lowest arrangement that was found for it, with no symmetry number or entropy of conformers, so values are for one bond. Changes of conformer and of hydrogen bonds, the moves of protons away from an intermediate's centre or within the reactants' and products' complexes, and a metal's uptake of water are all taken to be fast.", "barriers_and_rates": "The barrier is the largest rise in free energy along the path, from the separate reactants, their complex, or any intermediate that is reached before that rise's top. B3LYP-D4, with estimated thermal terms, judges which minima off the path are so reached. But where such a minimum seemed deep enough to raise the barrier, and its way in lay within about 30 kJ/mol of that top, ωB97M-V at 25 °C settles it for all methods. Every method's barrier is along the path that is lowest by ωB97M-V, which needn't be its own lowest. Rates are Eyring's, with no tunnelling or recrossing. The continuum is that of pure water at 25 °C at every temperature, which is a rough stand-in for a hot or concentrated bath, and its own entropy is counted in the energy. Bringing molecules together costs a gas's entropy here, so a barrier from the separate reactants probably grows too fast with temperature, by roughly 15 kJ/mol in 100 K, and these rates give no reliable activation energy."}, "known_errors": "These calculations missed their check against measurements, in every method. On 31 measured rates of molecules in water, ωB97M-V's barriers are 13 kJ/mol (17%) off on average, which is over a hundredfold in rate. It orders 49 of 53 clearly different pairs of molecules' rates rightly, but its differences are about as far off as the measured ones are large. Against 19 etch rates of Si, Ge and their compounds, each taken as one site's barrier, it's 27 kJ/mol (30%) off, and orders only 16 of 21 clear pairs rightly, so it doesn't predict selectivities. Its 22 activation energies are 30 kJ/mol (51%) too low on average. No molecule tested an oxidation, fluoride's attack on Si, or any bond of Si or Ge but Si–O, and nothing tested HfO₂, ZrO₂, a low-k film or any III–V compound but AlN. In our own tests, three new searches in place of the one, with an earlier and less thorough way of following them up, moved 102 barriers by 4 kJ/mol (6%) on average, 13 of them by over 10, and by at most 26. Converging and vibrating the structures again in a triple-zeta basis on every atom moved 21 smaller cases' barriers by 1.2 kJ/mol (1.4%) on average, and by at most 4. The forces leave out the grid's response. Adding it, on a finer grid, moved 34 structures' free energies by 0.3 kJ/mol on average (0.4% of a typical barrier), and by at most 3.", "separate_reactants": {"about": "The zero of every level is the cluster alone at 1 mol/L, and the etchant together with its waters at 13.8 mol/L, which is pure water's 55.3 shared among such clusters, each in the continuum.", "cluster": {"centre": "Si2", "centre's_charge": 1.86, "centre's_neighbours": [{"atoms": "Si2–C1", "group": "CH₃, which leaves", "length_ang": 1.842, "bond_order": 0.79, "charge": -0.95}, {"atoms": "Si2–O3", "group": "OH", "length_ang": 1.65, "bond_order": 0.74, "charge": -0.92, "hydrogen_bonds_accepted": 0, "angle_from_the_leaving_atom": 114}, {"atoms": "Si2–O4", "group": "OH", "length_ang": 1.65, "bond_order": 0.74, "charge": -0.92, "hydrogen_bonds_accepted": 0, "angle_from_the_leaving_atom": 114}, {"atoms": "Si2–O5", "group": "OH", "length_ang": 1.651, "bond_order": 0.75, "charge": -0.92, "hydrogen_bonds_accepted": 0, "angle_from_the_leaving_atom": 106}], "highest_filled_eV": -11.13, "lowest_empty_eV": 0.699}, "etchant_with_its_waters": {"molecules": "4 H₂O", "highest_filled_eV": -11.552}}, "mechanism": "associative: the centre takes a new group, and the bond breaks afterwards", "lowest_path_found": [{"point": "the reactants' complex", "molecules": "SiCH₆O₃ + 4 H₂O", "free_energy_at_25_C_kJ_per_mol": {"ωB97M-V": 12.2, "PBE0-D3(BJ)": 10.0, "r²SCAN-D4": 7.3, "LC-ωPBE-D3(BJ)": 15.6, "CCSD(T)": 14.8, "ωB97M-V in C-PCM": 10.6}, "energy_without_thermal_terms_by_ωB97M-V_kJ_per_mol": -41.8, "centre": "Si2", "centre's_charge": 1.83, "centre's_neighbours": [{"atoms": "Si2–C5", "group": "CH₃, which leaves", "length_ang": 1.841, "bond_order": 0.81, "charge": -0.94}, {"atoms": "Si2–O1", "group": "OH", "length_ang": 1.65, "bond_order": 0.76, "charge": -0.94, "hydrogen_bonds_accepted": 0, "angle_from_the_leaving_atom": 109}, {"atoms": "Si2–O3", "group": "OH", "length_ang": 1.649, "bond_order": 0.76, "charge": -0.94, "hydrogen_bonds_accepted": 0, "angle_from_the_leaving_atom": 108}, {"atoms": "Si2–O4", "group": "OH", "length_ang": 1.66, "bond_order": 0.72, "charge": -0.92, "hydrogen_bonds_accepted": 1, "angle_from_the_leaving_atom": 112}]}, {"point": "saddle 1", "what": "Between the two ends of its descents, Si2–O6 forms, H12 moves from O6 to O7 and H18 moves from O7 to O8.", "unstable_mode_per_cm": "714i", "that_mode_mostly_changes": ["O7–H18", "O8–H18"], "free_energy_at_25_C_kJ_per_mol": {"ωB97M-V": 111.6, "PBE0-D3(BJ)": 103.9, "r²SCAN-D4": 93.8, "LC-ωPBE-D3(BJ)": 109.9, "CCSD(T)": 121.6, "ωB97M-V in C-PCM": 118.3}, "energy_without_thermal_terms_by_ωB97M-V_kJ_per_mol": 55.9, "note": "By ωB97M-V, with the thermal terms, it lies under a neighbouring minimum, and so is no barrier from that side.", "centre": "Si2", "centre's_charge": 1.77, "centre's_neighbours": [{"atoms": "Si2–C5", "group": "CH₃, which leaves", "length_ang": 1.88, "bond_order": 0.77, "charge": -0.92}, {"atoms": "Si2–O1", "group": "OH", "length_ang": 1.765, "bond_order": 0.59, "charge": -0.97, "hydrogen_bonds_accepted": 0, "angle_from_the_leaving_atom": 93}, {"atoms": "Si2–O3", "group": "OH", "length_ang": 1.725, "bond_order": 0.63, "charge": -0.88, "hydrogen_bonds_accepted": 1, "angle_from_the_leaving_atom": 119}, {"atoms": "Si2–O4", "group": "OH", "length_ang": 1.714, "bond_order": 0.66, "charge": -0.89, "hydrogen_bonds_accepted": 1, "angle_from_the_leaving_atom": 125}, {"atoms": "Si2–O6", "group": "OH", "length_ang": 1.856, "bond_order": 0.47, "charge": -0.88, "hydrogen_bonds_accepted": 1, "angle_from_the_leaving_atom": 91}], "other_changing_bonds": [{"atoms": "O6–H12", "length_ang": 1.459, "bond_order": 0.24}, {"atoms": "O7–H12", "length_ang": 1.058, "bond_order": 0.6}, {"atoms": "O7–H18", "length_ang": 1.216, "bond_order": 0.42}, {"atoms": "O8–H18", "length_ang": 1.207, "bond_order": 0.42}]}, {"point": "intermediate 1", "what": "an adduct", "molecules": "SiCH₇O₄⁻ + H₃O⁺ + 2 H₂O", "free_energy_at_25_C_kJ_per_mol": {"ωB97M-V": 114.9, "PBE0-D3(BJ)": 109.6, "r²SCAN-D4": 101.2, "LC-ωPBE-D3(BJ)": 115.4, "CCSD(T)": 121.7, "ωB97M-V in C-PCM": 119.4}, "energy_without_thermal_terms_by_ωB97M-V_kJ_per_mol": 52.2, "centre": "Si2", "centre's_charge": 1.78, "centre's_neighbours": [{"atoms": "Si2–C5", "group": "CH₃, which leaves", "length_ang": 1.888, "bond_order": 0.76, "charge": -0.92}, {"atoms": "Si2–O1", "group": "OH", "length_ang": 1.731, "bond_order": 0.62, "charge": -0.85, "hydrogen_bonds_accepted": 1, "angle_from_the_leaving_atom": 125}, {"atoms": "Si2–O3", "group": "OH", "length_ang": 1.791, "bond_order": 0.56, "charge": -0.97, "hydrogen_bonds_accepted": 0, "angle_from_the_leaving_atom": 95}, {"atoms": "Si2–O4", "group": "OH", "length_ang": 1.799, "bond_order": 0.52, "charge": -0.9, "hydrogen_bonds_accepted": 1, "angle_from_the_leaving_atom": 93}, {"atoms": "Si2–O6", "group": "OH", "length_ang": 1.717, "bond_order": 0.65, "charge": -0.89, "hydrogen_bonds_accepted": 1, "angle_from_the_leaving_atom": 119}]}, {"point": "saddle 2", "what": "Between the two ends of its descents, Si2–C5 breaks and H22 moves from O9 to C5.", "unstable_mode_per_cm": "1314i", "that_mode_mostly_changes": ["O9–H22", "C5–H22"], "free_energy_at_25_C_kJ_per_mol": {"ωB97M-V": 207.9, "PBE0-D3(BJ)": 201.1, "r²SCAN-D4": 185.5, "LC-ωPBE-D3(BJ)": 207.9, "CCSD(T)": 220.0, "ωB97M-V in C-PCM": 214.1}, "energy_without_thermal_terms_by_ωB97M-V_kJ_per_mol": 151.3, "centre": "Si2", "centre's_charge": 1.82, "centre's_neighbours": [{"atoms": "Si2–C5", "group": "CH₄, which leaves", "length_ang": 2.107, "bond_order": 0.42, "charge": -0.9}, {"atoms": "Si2–O1", "group": "OH", "length_ang": 1.746, "bond_order": 0.59, "charge": -0.9, "hydrogen_bonds_accepted": 1, "angle_from_the_leaving_atom": 87}, {"atoms": "Si2–O3", "group": "OH", "length_ang": 1.68, "bond_order": 0.71, "charge": -0.91, "hydrogen_bonds_accepted": 0, "angle_from_the_leaving_atom": 132}, {"atoms": "Si2–O4", "group": "OH", "length_ang": 1.679, "bond_order": 0.71, "charge": -0.92, "hydrogen_bonds_accepted": 0, "angle_from_the_leaving_atom": 110}, {"atoms": "Si2–O8", "group": "OH", "length_ang": 1.748, "bond_order": 0.59, "charge": -0.9, "hydrogen_bonds_accepted": 1, "angle_from_the_leaving_atom": 87}], "other_changing_bonds": [{"atoms": "C5–H22", "length_ang": 1.366, "bond_order": 0.42}, {"atoms": "O9–H22", "length_ang": 1.27, "bond_order": 0.37}]}, {"point": "the products' complex", "molecules": "SiH₄O₄ + CH₄ + 3 H₂O", "free_energy_at_25_C_kJ_per_mol": {"ωB97M-V": -75.2, "PBE0-D3(BJ)": -71.3, "r²SCAN-D4": -81.8, "LC-ωPBE-D3(BJ)": -70.3, "CCSD(T)": -75.9, "ωB97M-V in C-PCM": -75.9}, "energy_without_thermal_terms_by_ωB97M-V_kJ_per_mol": -117.4, "centre": "Si2", "centre's_charge": 1.94, "centre's_neighbours": [{"atoms": "Si2–C5", "group": "CH₄, which leaves", "length_ang": 4.203, "bond_order": 0, "charge": -0.67}, {"atoms": "Si2–O1", "group": "OH", "length_ang": 1.627, "bond_order": 0.77, "charge": -0.94, "hydrogen_bonds_accepted": 0}, {"atoms": "Si2–O3", "group": "OH", "length_ang": 1.625, "bond_order": 0.78, "charge": -0.95, "hydrogen_bonds_accepted": 0}, {"atoms": "Si2–O4", "group": "OH", "length_ang": 1.658, "bond_order": 0.7, "charge": -0.89, "hydrogen_bonds_accepted": 1}, {"atoms": "Si2–O6", "group": "OH", "length_ang": 1.636, "bond_order": 0.75, "charge": -0.92, "hydrogen_bonds_accepted": 0}]}], "barrier": {"at_25_C_kJ_per_mol": {"ωB97M-V": 207.9, "PBE0-D3(BJ)": 201.1, "r²SCAN-D4": 185.5, "LC-ωPBE-D3(BJ)": 207.9, "CCSD(T)": 220.0, "ωB97M-V in C-PCM": 214.1}, "range_over_the_methods_kJ_per_mol": 34.5, "that_range_as_percent_of_ωB97M-V's_barrier": 17, "by_ωB97M-V_it_runs": "from the separate reactants to saddle 2", "its_parts_by_ωB97M-V_kJ_per_mol": {"energy_in_a_vacuum": 144.5, "the_continuum": 6.8, "zero_point_energy": 6.0, "thermal_enthalpy": -6.3, "minus_T_times_entropy": 56.9}, "the_same_rise_by_the_structures'_B3LYP-D4_kJ_per_mol": 223.0}, "rates": [{"celsius": 25, "barrier_by_ωB97M-V_kJ_per_mol": 207.9, "log10_of_the_rate_per_second_in_pure_water": {"ωB97M-V": -23.6, "PBE0-D3(BJ)": -22.4, "r²SCAN-D4": -19.7, "LC-ωPBE-D3(BJ)": -23.6, "CCSD(T)": -25.7, "ωB97M-V in C-PCM": -24.7}}, {"celsius": 80, "barrier_by_ωB97M-V_kJ_per_mol": 218.5, "log10_of_the_rate_per_second_in_pure_water": {"ωB97M-V": -19.5, "PBE0-D3(BJ)": -18.5, "r²SCAN-D4": -16.1, "LC-ωPBE-D3(BJ)": -19.5, "CCSD(T)": -21.2, "ωB97M-V in C-PCM": -20.4}}, {"celsius": 160, "barrier_by_ωB97M-V_kJ_per_mol": 234.1, "log10_of_the_rate_per_second_in_pure_water": {"ωB97M-V": -15.3, "PBE0-D3(BJ)": -14.5, "r²SCAN-D4": -12.6, "LC-ωPBE-D3(BJ)": -15.3, "CCSD(T)": -16.7, "ωB97M-V in C-PCM": -16.0}}], "another_path": {"mechanism": "direct: no adduct of the new group was found to lie on the path", "points": ["the reactants' complex", {"point": "saddle 3", "what": "Between the two ends of its descents, Si2–O9 forms, Si2–C5 breaks, H17 moves from O6 to C5, H20 moves from O8 to O6 and H22 moves from O9 to O8.", "unstable_mode_per_cm": "1326i", "that_mode_mostly_changes": ["O6–H17", "C5–H17"], "free_energy_at_25_C_kJ_per_mol": {"ωB97M-V": 209.2, "PBE0-D3(BJ)": 201.8, "r²SCAN-D4": 187.2, "LC-ωPBE-D3(BJ)": 208.8, "CCSD(T)": 221.3, "ωB97M-V in C-PCM": 213.5}, "energy_without_thermal_terms_by_ωB97M-V_kJ_per_mol": 154.0, "centre": "Si2", "centre's_charge": 1.83, "centre's_neighbours": [{"atoms": "Si2–C5", "group": "CH₄, which leaves", "length_ang": 2.087, "bond_order": 0.42, "charge": -0.9}, {"atoms": "Si2–O1", "group": "OH", "length_ang": 1.698, "bond_order": 0.67, "charge": -0.88, "hydrogen_bonds_accepted": 1, "angle_from_the_leaving_atom": 131}, {"atoms": "Si2–O3", "group": "OH", "length_ang": 1.728, "bond_order": 0.62, "charge": -0.95, "hydrogen_bonds_accepted": 0, "angle_from_the_leaving_atom": 84}, {"atoms": "Si2–O4", "group": "OH", "length_ang": 1.683, "bond_order": 0.7, "charge": -0.92, "hydrogen_bonds_accepted": 0, "angle_from_the_leaving_atom": 112}, {"atoms": "Si2–O9", "group": "OH", "length_ang": 1.749, "bond_order": 0.58, "charge": -0.9, "hydrogen_bonds_accepted": 1, "angle_from_the_leaving_atom": 88}], "other_changing_bonds": [{"atoms": "C5–H17", "length_ang": 1.362, "bond_order": 0.42}, {"atoms": "O6–H17", "length_ang": 1.282, "bond_order": 0.37}]}, "the products' complex"], "barrier_at_25_C_kJ_per_mol": {"ωB97M-V": 209.2, "PBE0-D3(BJ)": 201.8, "r²SCAN-D4": 187.2, "LC-ωPBE-D3(BJ)": 208.8, "CCSD(T)": 221.3, "ωB97M-V in C-PCM": 213.5}}, "a_third_path": {"mechanism": "dissociative: the bond breaks before the new group binds", "points": ["the reactants' complex", {"point": "saddle 4", "what": "Between the two ends of its descents, Si2–C5 breaks, H18 moves from O7 to C5, H20 moves from O3 to O8 and H22 moves from O8 to O7.", "unstable_mode_per_cm": "1142i", "that_mode_mostly_changes": ["O7–H18", "C5–H18"], "free_energy_at_25_C_kJ_per_mol": {"ωB97M-V": 209.3, "PBE0-D3(BJ)": 194.3, "r²SCAN-D4": 181.8, "LC-ωPBE-D3(BJ)": 207.0, "CCSD(T)": 220.3, "ωB97M-V in C-PCM": 216.0}, "energy_without_thermal_terms_by_ωB97M-V_kJ_per_mol": 170.9, "centre": "Si2", "centre's_charge": 1.85, "centre's_neighbours": [{"atoms": "Si2–C5", "group": "CH₄, which leaves", "length_ang": 2.017, "bond_order": 0.44, "charge": -0.93}, {"atoms": "Si2–O1", "group": "OH", "length_ang": 1.63, "bond_order": 0.78, "charge": -0.93, "hydrogen_bonds_accepted": 0, "angle_from_the_leaving_atom": 100}, {"atoms": "Si2–O3", "group": "O", "length_ang": 1.573, "bond_order": 1.02, "charge": -1.07, "hydrogen_bonds_accepted": 2, "angle_from_the_leaving_atom": 110}, {"atoms": "Si2–O4", "group": "OH", "length_ang": 1.645, "bond_order": 0.74, "charge": -0.91, "hydrogen_bonds_accepted": 0, "angle_from_the_leaving_atom": 107}], "other_changing_bonds": [{"atoms": "C5–H18", "length_ang": 1.321, "bond_order": 0.47}, {"atoms": "O7–H18", "length_ang": 1.367, "bond_order": 0.3}]}, {"point": "intermediate 2", "what": "an intermediate with the bond broken and nothing in its place", "molecules": "SiH₂O₃ + CH₄ + 4 H₂O", "free_energy_at_25_C_kJ_per_mol": {"ωB97M-V": 121.9, "PBE0-D3(BJ)": 117.6, "r²SCAN-D4": 106.2, "LC-ωPBE-D3(BJ)": 129.5, "CCSD(T)": 126.3, "ωB97M-V in C-PCM": 117.0}, "energy_without_thermal_terms_by_ωB97M-V_kJ_per_mol": 88.0, "centre": "Si2", "centre's_charge": 1.91, "centre's_neighbours": [{"atoms": "Si2–C5", "group": "CH₄, which leaves", "length_ang": 3.175, "bond_order": 0, "charge": -0.69}, {"atoms": "Si2–O1", "group": "OH", "length_ang": 1.588, "bond_order": 0.91, "charge": -0.9, "hydrogen_bonds_accepted": 0, "angle_from_the_leaving_atom": 92}, {"atoms": "Si2–O3", "group": "O", "length_ang": 1.542, "bond_order": 1.19, "charge": -1.03, "hydrogen_bonds_accepted": 2, "angle_from_the_leaving_atom": 90}, {"atoms": "Si2–O4", "group": "OH", "length_ang": 1.588, "bond_order": 0.91, "charge": -0.9, "hydrogen_bonds_accepted": 0, "angle_from_the_leaving_atom": 90}]}, {"point": "saddle 5", "what": "Between the two ends of its descents, Si2–O9 forms.", "unstable_mode_per_cm": "66i", "that_mode_mostly_changes": ["Si2–O9"], "free_energy_at_25_C_kJ_per_mol": {"ωB97M-V": 136.1, "PBE0-D3(BJ)": 136.0, "r²SCAN-D4": 123.4, "LC-ωPBE-D3(BJ)": 144.9, "CCSD(T)": 139.7, "ωB97M-V in C-PCM": 135.5}, "energy_without_thermal_terms_by_ωB97M-V_kJ_per_mol": 102.8, "centre": "Si2", "centre's_charge": 1.9, "centre's_neighbours": [{"atoms": "Si2–C5", "group": "CH₄, which leaves", "length_ang": 3.763, "bond_order": 0, "charge": -0.67}, {"atoms": "Si2–O1", "group": "O", "length_ang": 1.537, "bond_order": 1.24, "charge": -1.06, "hydrogen_bonds_accepted": 1, "angle_from_the_leaving_atom": 87}, {"atoms": "Si2–O3", "group": "OH", "length_ang": 1.594, "bond_order": 0.89, "charge": -0.91, "hydrogen_bonds_accepted": 0, "angle_from_the_leaving_atom": 68}, {"atoms": "Si2–O4", "group": "OH", "length_ang": 1.593, "bond_order": 0.89, "charge": -0.9, "hydrogen_bonds_accepted": 0, "angle_from_the_leaving_atom": 119}, {"atoms": "Si2–O9", "group": "OH₂", "length_ang": 3.253, "bond_order": 0, "charge": -0.76, "hydrogen_bonds_accepted": 1, "angle_from_the_leaving_atom": 61}]}, "the products' complex"], "barrier_at_25_C_kJ_per_mol": {"ωB97M-V": 209.3, "PBE0-D3(BJ)": 194.3, "r²SCAN-D4": 181.8, "LC-ωPBE-D3(BJ)": 207.0, "CCSD(T)": 220.3, "ωB97M-V in C-PCM": 216.0}}, "net_reaction": {"about": "That bond's reaction with the neutral reagent, between separate molecules in the continuum with no explicit water, each at 1 mol/L but for water, which is pure. Against eight measured equilibria, ωB97M-V's net reactions are 28 kJ/mol (109%) too favourable for the four in which HF replaces a borate's OH, and 6 (47%) off on average for the rest.", "smiles": "C[Si](O)(O)O + O >> C + O[Si](O)(O)O", "free_energy_at_25_C_kJ_per_mol": {"ωB97M-V": -99.2, "PBE0-D3(BJ)": -93.7, "r²SCAN-D4": -103.7, "LC-ωPBE-D3(BJ)": -94.5, "CCSD(T)": -100.1, "ωB97M-V in C-PCM": -107.6}, "energy_without_thermal_terms_by_ωB97M-V_kJ_per_mol": -90.0}, "other_saddles_or_held_points": {"about": "These are the structures' own B3LYP-D4 energies, with no thermal terms, above the reactants' complex. None is on the paths above.", "list": [{"between": ["the products' complex", "an adduct"], "is_a_saddle": true, "energy_kJ_per_mol": 223.0, "changing_bonds_ang": ["Si–C 2.08", "C–H 1.36", "O–H 1.28"]}]}, "starts_in_the_search": 8419, "series": ["Si–CH₃, with OH or F on the centre, in which what changes is the number of F groups on the centre", "Si–CH₃, with OH or OSiH₃ on the centre, in which what changes is the number of OSiH₃ groups on the centre", "Si–CH₃, with OH or CH₃ on the centre, in which what changes is the number of CH₃ groups on the centre", "Si(OH)₃ bound to an organic group, in which what changes is the group that leaves", "Si(OH)₃ bound to a bridging C, in which what changes is the group that leaves", "Si(OH)₃–CH₃ with each etchant"], "structures_ang": {"the separate cluster": ["C -1.303 -0.130 0.599", "Si 0.368 -0.042 -0.171", "O 1.531 -0.867 0.659", "O 0.465 -0.794 -1.636", "O 0.737 1.563 -0.290", "H -1.301 0.343 1.595", "H -1.620 -1.178 0.714", "H -2.048 0.391 -0.025", "H 1.711 -0.606 1.575", "H -0.128 -0.497 -2.342", "H 1.587 1.818 -0.679"], "the reactants' complex": ["O -1.024 -1.622 0.571", "Si -0.076 -0.534 1.370", "O -0.851 0.908 1.568", "O 1.285 -0.257 0.461", "C 0.334 -1.198 3.038", "O -1.352 -0.592 -1.983", "O -1.172 1.955 -0.992", "O 1.301 -1.380 -1.994", "O 1.527 2.190 -0.822", "H -1.268 -1.384 -0.353", "H -1.084 1.387 0.739", "H 1.370 -0.754 -0.396", "H -0.577 -1.332 3.642", "H 0.839 -2.173 2.954", "H 1.004 -0.509 3.575", "H -2.053 -0.755 -2.631", "H -1.387 0.373 -1.768", "H -1.675 2.736 -1.267", "H -0.214 2.205 -1.038", "H 0.352 -1.171 -2.155", "H 1.354 -2.348 -2.016", "H 1.831 2.890 -0.225", "H 1.538 1.366 -0.279"], "saddle 1": ["O -0.104 1.465 2.001", "Si 0.713 0.518 0.755", "O -0.131 -0.922 1.188", "O -0.017 1.492 -0.451", "C 2.414 0.828 1.494", "O 1.452 -0.429 -0.659", "O -0.083 -1.514 -2.324", "O -1.876 -1.567 -0.710", "O -2.680 0.968 -0.901", "H -1.026 1.672 1.794", "H -0.614 -0.801 2.020", "H 0.626 -1.085 -1.667", "H 3.045 -0.075 1.464", "H 2.369 1.188 2.532", "H 2.933 1.596 0.895", "H 2.115 -1.072 -0.371", "H 0.295 1.285 -1.343", "H -1.044 -1.601 -1.584", "H 0.233 -2.404 -2.551", "H -1.286 -1.433 0.093", "H -2.331 -0.679 -0.808", "H -3.238 1.290 -0.178", "H -1.765 1.283 -0.689"], "intermediate 1": ["O 1.304 0.341 -0.589", "Si -0.232 -0.299 -1.065", "O 0.693 -1.490 -2.032", "O -0.912 0.938 0.051", "C -1.253 0.323 -2.526", "O -0.892 -1.529 -0.064", "O 0.142 -1.499 2.461", "O 0.007 2.326 2.069", "O 1.722 0.453 1.915", "H 2.022 -0.105 -1.063", "H 0.183 -1.875 -2.756", "H -0.288 -1.563 1.565", "H -2.264 0.635 -2.218", "H -1.349 -0.408 -3.344", "H -0.759 1.219 -2.943", "H -0.679 -2.410 -0.405", "H -1.878 0.917 0.068", "H 0.559 -2.361 2.612", "H 1.173 -0.353 2.236", "H -0.401 1.880 1.260", "H 0.323 3.191 1.768", "H 1.135 1.272 2.123", "H 1.645 0.399 0.880"], "saddle 2": ["O -0.936 -1.701 0.485", "Si -0.472 -0.665 -0.842", "O -1.661 0.437 -0.403", "O -0.836 -1.822 -2.003", "C 1.518 -0.912 -0.196", "O 0.390 2.879 -0.553", "O -0.909 -0.246 2.802", "O 0.129 0.548 -1.948", "O 0.892 1.084 1.355", "H -0.474 -2.548 0.549", "H -2.245 0.116 0.298", "H -0.680 -1.530 -2.913", "H 1.793 -1.460 0.719", "H 1.407 -1.706 -0.958", "H 2.356 -0.302 -0.564", "H 0.264 2.111 -1.170", "H -0.457 3.348 -0.557", "H 0.602 1.873 0.813", "H -1.003 -0.876 2.041", "H -1.799 0.107 2.954", "H 0.952 0.332 -2.408", "H 1.009 0.129 0.527", "H 0.158 0.803 1.972"], "the products' complex": ["O -0.803 -1.671 -0.027", "Si 0.311 -1.410 1.129", "O 1.825 -1.861 0.747", "O 0.406 0.203 1.500", "C -2.885 1.251 0.515", "O -0.222 -2.313 2.384", "O -0.636 -0.016 -2.153", "O 1.195 1.581 -0.824", "O 3.151 -0.356 -1.048", "H -0.772 -1.096 -0.838", "H 2.337 -1.333 0.075", "H 0.940 1.309 0.085", "H -3.613 2.065 0.642", "H -3.263 0.527 -0.221", "H -2.732 0.743 1.479", "H 0.324 -2.369 3.182", "H -0.415 0.645 1.769", "H -0.189 -0.435 -2.904", "H 0.005 0.650 -1.813", "H 2.549 0.424 -1.096", "H 1.281 2.546 -0.808", "H 3.132 -0.747 -1.935", "H -1.929 1.663 0.161"], "saddle 3": ["O -1.383 0.907 0.026", "Si 0.284 1.207 0.145", "O 0.194 1.211 1.870", "O 0.783 2.804 -0.035", "C 1.892 -0.088 0.452", "O 0.049 -1.924 0.323", "O -2.234 -1.196 1.514", "O -0.278 -1.617 -2.303", "O 0.450 0.886 -1.566", "H -1.706 0.837 -0.885", "H -0.597 1.657 2.208", "H 0.886 3.271 0.806", "H 2.373 -0.628 -0.376", "H 2.179 -0.499 1.430", "H 2.366 0.912 0.442", "H -0.816 -1.779 0.804", "H 0.779 -0.873 0.402", "H -3.029 -1.606 1.140", "H -2.112 -0.352 1.014", "H -0.173 -1.978 -0.651", "H -1.182 -1.603 -2.651", "H -0.033 -0.664 -2.163", "H 1.309 1.114 -1.948"], "saddle 4": ["O -0.605 1.201 1.909", "Si 0.029 -0.050 1.079", "O 1.076 0.279 -0.049", "O 0.480 -1.080 2.280", "C -1.639 -0.819 0.246", "O 0.787 2.523 -1.417", "O 0.138 -2.774 -0.208", "O 2.019 -1.593 -1.587", "O -1.001 3.419 0.429", "H -0.774 2.046 1.410", "H -0.657 4.224 0.847", "H 0.913 1.645 -0.944", "H -2.050 -1.550 -0.478", "H -2.274 -0.910 1.138", "H -1.820 0.127 -0.291", "H 0.383 2.299 -2.268", "H 0.861 -1.932 2.020", "H -0.697 -1.718 0.027", "H -0.372 -3.446 -0.692", "H 1.756 -0.801 -1.016", "H 2.920 -1.826 -1.316", "H 0.888 -2.476 -0.816", "H -0.362 3.211 -0.302"], "intermediate 2": ["O -0.449 1.216 1.929", "Si 0.296 0.093 1.088", "O 0.953 0.323 -0.287", "O 0.335 -1.281 1.884", "C -2.394 -0.800 -0.343", "O 0.580 2.768 -1.424", "O 1.408 -3.308 0.709", "O 2.005 -1.870 -1.518", "O -0.692 3.539 0.844", "H -0.547 2.159 1.540", "H -0.168 4.220 1.294", "H 0.738 1.846 -1.096", "H -3.362 -1.110 -0.763", "H -2.456 -0.856 0.754", "H -2.183 0.233 -0.660", "H -0.007 2.669 -2.189", "H 0.748 -2.109 1.445", "H -1.609 -1.475 -0.714", "H 0.750 -3.987 0.493", "H 1.671 -1.019 -1.133", "H 2.953 -1.732 -1.660", "H 1.674 -2.909 -0.163", "H -0.242 3.391 -0.031"], "saddle 5": ["O 1.126 -0.726 -0.927", "Si 1.341 -0.366 0.551", "O 1.457 1.121 1.111", "O 1.581 -1.397 1.741", "C -1.951 1.446 0.369", "O 1.190 3.045 -0.606", "O 0.691 1.322 -2.649", "O 0.587 -3.762 1.374", "O -1.412 -2.098 0.556", "H 0.969 -4.284 0.651", "H -1.484 -1.939 -0.398", "H 0.997 2.533 -1.436", "H -1.614 0.947 1.289", "H -3.035 1.298 0.252", "H -1.728 2.521 0.434", "H 1.373 1.903 0.462", "H 1.314 -2.367 1.605", "H -1.429 1.017 -0.497", "H 0.811 0.522 -2.071", "H 2.026 3.507 -0.775", "H -0.240 -3.365 1.008", "H -0.243 1.310 -2.909", "H -2.328 -2.189 0.861"]}, "run_times": ["search by a learned potential (OrbMol-v2) plus a model of solvation, 3 runs (11 to 23 atoms): 84 to 1,289 s each on 16 vCPUs (AMD EPYC).", "convergence of saddles, with the descents to their ends, by B3LYP-D4 in C-PCM water, in PySCF, 7 runs (23 atoms): 125 to 682 s each on 8 vCPUs (AMD EPYC).", "relaxation of the lowest candidates by B3LYP-D4 in C-PCM water, in PySCF, 4 runs (23 atoms): 243 to 318 s each on 8 vCPUs (AMD EPYC, Intel Xeon).", "vibrations by B3LYP-D4 in C-PCM water, in PySCF, 9 runs (23 atoms): 339 to 659 s each on 16 vCPUs (AMD EPYC, Intel Xeon).", "def2-TZVPD single points in PySCF, in four functionals in SMD water, and in ωB97M-V also in C-PCM and a vacuum, 14 runs (3 to 23 atoms): 18 to 619 s each on 4 vCPUs (AMD EPYC, Intel Xeon).", "relaxation of the lowest candidates by B3LYP-D4 in C-PCM water, in PySCF, 5 runs (3 to 12 atoms): 17 to 133 s each on 4 vCPUs (AMD EPYC).", "vibrations by B3LYP-D4 in C-PCM water, in PySCF, 5 runs (3 to 12 atoms): 7 to 235 s each on 4 vCPUs (AMD EPYC, Intel Xeon).", "search by a learned potential (OrbMol-v2) plus a model of solvation, 3 runs (3 to 9 atoms): 10 to 208 s each on 4 vCPUs (AMD EPYC)."]}